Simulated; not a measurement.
{"formula": "K2PtNp3O12", "space_group": "R-3m", "property": "electric field gradients and quadrupole couplings", "method": {"name": "r²SCAN+U (U = 1 eV on Np)", "program": "dft", "known_error": "In our tests on 74 crystals, none a known magnet or with a U, 83 quadrupole couplings lay typically 10% from the measured ones, but small ones can be far off, and in four salts with nearly degenerate d orbitals Fe's Mössbauer splittings were mostly 1.6 to 3 times too large."}, "notes": ["The gradients are for atoms at rest. Vzz is the tensor's principal value of largest size. A coupling is the size of eQVzz/h, for the isotope's tabulated quadrupole moment Q (Stone, IAEA, INDC(NDS)-0833, 2021). A site's number counts its element's sites in the structure's order.", "Spin–orbit coupling is left out, which can move the gradients at and beside Pt and Np. In our tests it moved some heavy elements' by next to nothing, and Bi's in Bi₂Se₃ by over half.", "The remaining notes are on the crystal's structure and ground state.", "The ground state's moments on neptunium are the spins alone, without the orbital moments that spin–orbit coupling brings. The real moments on neptunium, and their order, may be quite different, or they may vanish.", "With spin–orbit coupling a gap in r²SCAN+U is usually too narrow, so it needn't be nearer the real one than the gap without.", "r²SCAN+U can choose the wrong magnetic order, or give one to a crystal that really has none."], "caution": "The crystal's structure or ground state is in some doubt; see the notes after the results.", "values": {"sites": {"K": {"Vzz_1e21_V_per_m2": -0.057, "asymmetry": 0.02, "Vzz_axis": "along c", "isotope": "39K", "quadrupole_coupling_size_MHz": 0.083, "highest_NQR_line_MHz": 0.041}, "Pt": {"Vzz_1e21_V_per_m2": null}, "Np": {"Vzz_1e21_V_per_m2": null}, "O1": {"Vzz_1e21_V_per_m2": 10.3, "asymmetry": 0.32, "isotope": "17O", "quadrupole_coupling_size_MHz": 6.38, "highest_NQR_line_MHz": 1.88}, "O2": {"Vzz_1e21_V_per_m2": 3.74, "asymmetry": 0.43, "isotope": "17O", "quadrupole_coupling_size_MHz": 2.32, "highest_NQR_line_MHz": 0.672}}}, "structure": {"cell": {"a": 7.805, "c": 17.734}, "sites": [["K", "6c", 0, 0, 0.3498], ["Pt", "3a", 0, 0, 0], ["Np", "9d", 0.5, 0, 0.5], ["O", "18h", 0.1239, 0.8761, 0.9406], ["O", "18h", 0.1257, 0.8743, 0.1957]], "relaxed_in": "r²SCAN+U (U = 1 eV on Np)", "starting_structure": "a calculated one from the Alexandria database"}, "ground_state": {"method": "r²SCAN+U", "program": "dft", "energy_above_hull_meV_per_atom": 75, "magnetic_order": "ferrimagnetic", "kind_of_order_is_decided_in_this_method": false}, "notes_on_the_results": {"notes": ["In 10²¹ V/m², Vzz comes out as +1.85 (asymmetry 0.04) at Pt. That isn't given as a value, since it's what is left of large parts that cancel, on which our codes have disagreed.", "In 10²¹ V/m², Vzz comes out as −9.35 (asymmetry 0.61) at Np. That isn't given as a value, since the f shell may be partly filled, and this calculation can't be relied on for which of its orbitals are filled.", "The gradients are those of the magnetic state, whose order, uneven filling of the orbitals or slight distortion can give a site a gradient or an asymmetry that the structure's symmetry forbids. Where it makes a site's atoms differ, the largest is given. Vzz runs from −9.35 to −8.98 at Np and from +3.53 to +3.74 at O2. An NQR line leaves out the hyperfine field of that order, which would split it.", "The remaining notes are on the crystal's structure and ground state.", "The magnetic order is undecided, since the lowest states are too close to rank with confidence.", "The gap depends on the order: in r²SCAN+U and on the same k-points, another state, with opposed spins and no net moment, has a gap that is 0.08 eV wider.", "The electrons with a U may settle in several states, and this is the lowest that a search found in this cell."]}, "run_times": {"this_property": ["r²SCAN+U single point with electric field gradients (18 atoms, 6×6×6 k-mesh, spin-polarised): 98 s on 16 vCPUs (Intel Xeon)."]}}